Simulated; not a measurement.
{"formula": "Li4Pa3HfSe8", "space_group": "R-3m", "property": "orbital make-up of the electronic states", "method": {"name": "r²SCAN, with Löwdin's projections of the states", "program": "our DFT code", "known_error": "In our tests on 61 crystals, our DFT code and VASP agreed within 0.05 eV on a centre and 1 point on a share nine times in ten, but another choice of orbitals often changes a share by 10 to 60% of itself, and typically moves a centre by 0.1 eV, or by 0.3 for an early metal's d and 0.7 for a metal's p."}, "notes": ["Our DFT code projects the states on free atoms' orbitals, made orthogonal by Löwdin's method, and our own script averages over energy, so counts and shares are approximate.", "A shell's centre is the mean energy of the middle 80% of its filled states, over all its element's atoms, and its marks are the means around their 10% and 90% points. Its count includes its share of the bonds, so a formally empty shell has one too.", "Energies are from the Fermi level, and states are counted down to −12 eV, or −17 for Pa 6d, Hf 5d and Se 4p. A shell may have gaps between its marks, so its centre is a mean and needn't be a level. Weight in a distant band can pull a mark far out, and the centre too.", "In reality the 5f states of Pa are much changed by spin–orbit coupling and by correlation, which are left out, so their figures are only a rough guide.", "Densities of states are of both spins, and are converged to about 5%, except beside narrow peaks and in dips. Those at the Fermi level are averaged over about 0.1 eV, so beside a steep edge they take in its tail.", "The rest of the states lies in shells that aren't named, such as most elements' outer s, or in no orbital, as between the atoms. Most metals' empty p shells aren't projected on, so their neighbours' counts and shares take in part of that weight.", "The d shell of Pa is wide enough to take in part of the neighbours' states, so its weight in the filled states and at the Fermi level can be too high.", "These states are calculated without spin–orbit coupling, which would split Hf 5d and Se 4p.", "The remaining notes are on the crystal's structure and ground state.", "Few compounds of Pa have been made, so a missing competing phase is likelier than usual.", "A partly filled 5f shell has several states in r²SCAN, and a calculation can end in one that is up to 0.1 eV per atom above the lowest, with another gap and another ranking of the magnetic orders. In our tests, r²SCAN's volumes for metals with moments on uranium, plutonium or americium ran from 6% too small to 15% too large.", "The ground state's moments on protactinium are the spins alone, without the orbital moments that spin–orbit coupling brings. The real moments on protactinium, and their order, may be quite different, and in many such metals they vanish.", "DFT can miss strong correlation in the 5f bands of protactinium, so the real states at the Fermi level may be quite different.", "r²SCAN can give a metal moments that are too large, or that the real one lacks, and can choose the wrong order."], "structure": {"cell": {"a": 7.887, "c": 20.127}, "sites": [["Li", "3a", 0, 0, 0], ["Li", "9e", 0.5, 0, 0], ["Pa", "9d", 0.5, 0, 0.5], ["Hf", "3b", 0, 0, 0.5], ["Se", "6c", 0, 0, 0.257], ["Se", "18h", 0.1577, 0.8423, 0.5849]], "relaxed_in": "r²SCAN", "starting_structure": "a calculated one from the Alexandria database"}, "values": {"filled_shells": {"Pa 6d": {"electrons_per_atom": 2.6, "centre_eV": null, "lower_mark_eV": null, "upper_mark_eV": -0.4}, "Pa 5f": {"electrons_per_atom": 1.8, "centre_eV": -1.0, "lower_mark_eV": -3.8, "upper_mark_eV": -0.2}, "Hf 5d": {"electrons_per_atom": 2.8, "centre_eV": null, "lower_mark_eV": null, "upper_mark_eV": -0.4}, "Se 4p": {"electrons_per_atom": 4.6, "centre_eV": -4.04, "lower_mark_eV": -5.5, "upper_mark_eV": -2.8}}, "states_at_the_fermi_level_per_eV_per_atom": 0.34, "mean_states_per_eV_per_atom_in_ranges_from_the_fermi_level": {"−1.5 to 0 eV": 0.29, "−0.3 to 0 eV": 0.62, "0 to 0.3 eV": 0.55, "0 to 1.5 eV": 1.02}, "shares_at_the_fermi_level_percent": {"Pa 5f": 44, "Hf 5d": 24, "Pa 6d": 21, "Se 4p": 7, "the rest": 4}, "states_at_the_fermi_level_per_eV_per_atom_of_its_element": {"Pa 6d": 0.39, "Pa 5f": 0.8, "Hf 5d": 1.28, "Se 4p": 0.048}}, "ground_state": {"method": "r²SCAN", "program": "our DFT code", "energy_above_hull_meV_per_atom": 44, "magnetic_order": "antiferromagnetic"}, "notes_on_the_results": {"notes": ["Part of Pa 6d lies far down, among the s bands, which pull its lower mark down to −12.6 eV, and can pull its centre too, which comes out at −4.43 eV, so neither is given as a value.", "Part of Hf 5d lies far down, among the s bands, which pull its lower mark down to −9.7 eV, and can pull its centre too, which comes out at −3.61 eV, so neither is given as a value.", "Within 1.5 eV of the Fermi level the density of states, per eV and atom and averaged over about 0.1 eV, is highest (2.60) at the upper end of that range. Unaveraged, it is under 0.002, as in a gap or a very light band, from about −2.43 to −1.02 eV."]}, "run_times": {"this_property": ["Our DFT code, r²SCAN single point with density of states (32 atoms, 6×6×6 k-mesh, 10×10×10 k-mesh for the density of states, spin-polarised): 11 min on 16 vCPUs (Intel Xeon)."]}}